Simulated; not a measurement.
{"formula": "TiCo", "space_group": "Pm-3m", "property": "relaxed structure and ground state", "method": {"name": "optB88-vdW", "program": "VASP 6.6.1", "in_general": "The crystal is relaxed with density functional theory in VASP, a plane-wave PAW code, using optB88-vdW, a nonlocal van der Waals functional, with spin. DFT starts from a learned potential's guess (PET-MAD or PET-OMat) where that lies near the starting structure, and from the starting structure too where the guess goes far. A few collinear magnetic orders are tried wherever a moment survives, and the relaxation keeps the starting symmetry unless such an order lowers it. All this is at 0 K, for perfectly ordered crystals, without zero-point energy, spin–orbit coupling or a Hubbard U. VASP gives the energies, forces and stresses, and our own optimiser moves the atoms and the cell, with the stress corrected for the finite cutoff.", "caveats": ["This functional's exchange is a GGA's, which makes a magnetic insulator's gap far too narrow, or closes it. In our test rev-vdW-DF2 gave NiCl₂ 1.0 eV, where HSE06 gave 4.2."]}, "notes": ["This functional's exchange is a GGA's, which makes a magnetic insulator's gap far too narrow, or closes it. In our test rev-vdW-DF2 gave NiCl₂ 1.0 eV, where HSE06 gave 4.2."], "caution": "Some of these results are doubtful; see the notes after them.", "values": {"volume_Å3_per_atom": 13.1, "density_g_per_cm3": 6.77, "formation_energy_eV_per_atom": -0.429, "band_gap_eV": 0.0, "magnetic_order": "antiferromagnetic", "net_spin_moment_μB_per_formula_unit": 0.0, "largest_atomic_spin_moment_μB": 0.82}, "structure": {"cell": {"a": 2.97}, "sites": [["Ti", "1a", 0, 0, 0], ["Co", "1b", 0.5, 0.5, 0.5]], "relaxed_in": "optB88-vdW", "starting_structure": "a calculated one from the Materials Project", "before_relaxation": {"space_group": "Pm-3m", "cell": {"a": 2.986}, "sites": [["Ti", "1a", 0, 0, 0], ["Co", "1b", 0.5, 0.5, 0.5]]}}, "notes_on_the_results": {"notes": ["Relaxed TiCo: space group Pm-3m, 2 atoms in the primitive cell, 13.10 Å³ per atom, 6.77 g/cm³", "Neighbours: Ti has 8 Co at 2.57 Å and 6 Ti at 2.97 Å. Co has 8 Ti at 2.57 Å and 6 Co at 2.97 Å.", "Formation energy: −0.429 eV per atom, from hcp Ti (space group P6_3/mmc) and ferromagnetic hcp Co (space group P6_3/mmc).", "Magnetism: undecided, since the runs disagree on how the lowest states rank. One has a net moment of 0.9 μB per formula unit, and the results here are for another, which is antiferromagnetic, with no net moment. Spins are opposed in 1/6 of the Co–Co pairs at 2.97 Å and in 1/3 at 4.20 Å. The spins form (100) layers 3.0 Å apart, two up and two down. The moments within atomic spheres, whose radii are about 0.4 of each atom's shortest bond and so grow with it, are Ti ±0.03 and 0.00; Co ±0.82 μB.", "This is the lowest state found from seven collinear starts (one more did not converge). On the structure relaxed from parallel spins, rougher runs with fewer k-points give the states these energies in meV per Co, by the share of Co–Co pairs that are opposed: parallel, 0; this order (1/6 at 2.97 Å), +13.6; all at 2.97 Å (0.6 μB on Co), +18.5; half at 2.97 Å (0.5 μB on Co), +22. With each relaxed and with the full k-points, this state lies 26 meV per Co below the state without moments. The list leaves out further states, from +22 up.", "This order strains the crystal by up to 2.6% and shifts atoms by up to 0.01 Å, which is averaged out in the structure above.", "The final run of parallel spins lost their moments, which were too firm in the other runs for the k-points to explain that. So it probably went astray, unless those moments are under 0.5 μB, as weak ones can come and go. The difference from it isn't a coupling of the spins, and isn't counted as one.", "Band gap (optB88-vdW): none, so it is a metal. The density of states at the Fermi level, averaged over about 0.1 eV, is 0.83 per eV per atom."], "on_the_method": {"caveats": ["The final run of parallel spins lost their moments, which were too firm in the other runs for the k-points to explain that. So it probably went astray, unless those moments are under 0.5 μB, as weak ones can come and go."]}}, "run_times": {"this_calculation": ["VASP, optB88-vdW single point, 12 runs: from 12 s (2 atoms, 1,458 k-points, light settings) to 6.2 min (8 atoms, 1,728 k-points, spin-polarised) on 16 vCPUs, summing to 20 min.", "The learned potential PET-OMat, finite-difference Hessian to precondition DFT's relaxation, 9 runs: from 6 s (2 atoms) to 9 s (8 atoms) on 4 vCPUs (AMD EPYC), summing to 70 s.", "VASP, optB88-vdW relaxation, 6 runs (spin-polarised): from 2.2 min (2 atoms, 13×13×13 k-mesh, 3 steps) to 10 min (8 atoms, 196 k-points, 4 steps) on 16 vCPUs, summing to 37 min.", "VASP, optB88-vdW relaxation, unconverged, 3 runs (spin-polarised, 26 steps): from 6.0 min (2 atoms, 2,048 k-points) to 24 min (4 atoms, 3,456 k-points) on 16 vCPUs (AMD EPYC), summing to 50 min.", "VASP, optB88-vdW single point with band energies (8 atoms, 1,728 k-points, bands at 123 k-points, spin-polarised): 12 min on 16 vCPUs (AMD EPYC).", "Together these used 32 vCPU-hours."]}}